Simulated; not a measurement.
{"formula": "Cs2Rb3IrO6", "space_group": "C2/m", "property": "electric field gradients and quadrupole couplings", "method": {"name": "r²SCAN", "program": "dft", "known_error": "These runs use the DFT code's usual PAW data, as the ground state did."}, "notes": ["The gradients are for atoms at rest. Vzz is the tensor's principal value of largest size. A coupling is the size of eQVzz/h, for the isotope's tabulated quadrupole moment Q (Stone, IAEA, INDC(NDS)-0833, 2021). A site's number counts its element's sites in the structure's order.", "Spin–orbit coupling is left out, which can move the gradients at and beside Ir. In our tests it moved some heavy elements' by next to nothing, and Bi's in Bi₂Se₃ by over half.", "The gradients are those of the magnetic state, whose order, uneven filling of the orbitals or slight distortion can give a site a gradient or an asymmetry that the structure's symmetry forbids. Where it makes a site's atoms differ, the largest is given. An NQR line leaves out the hyperfine field of that order, which would split it.", "The gradient at Ir depends on how its open d shell is filled, which spin–orbit coupling, left out here, can change. In our tests on four salts of Fe with nearly degenerate d orbitals, the splittings were mostly 1.6 to 3 times too large.", "The remaining notes are on the crystal's structure and ground state.", "Without a U, r²SCAN can turn an insulating oxide or halide with moments into a metal.", "The magnetic orders were compared without spin–orbit coupling, which is strong on Ir, and can change which is lowest.", "r²SCAN can give a metal moments that are too large, or that the real one lacks, and can choose the wrong order."], "caution": "The crystal's structure or ground state is in some doubt; see the notes after the results.", "values": {"sites": {"Cs": {"Vzz_1e21_V_per_m2": 20.1, "asymmetry": 0.06, "isotope": "133Cs", "quadrupole_coupling_size_MHz": 1.67, "highest_NQR_line_MHz": 0.357}, "Rb1": {"Vzz_1e21_V_per_m2": -15.0, "asymmetry": 0.57, "isotope": "87Rb", "quadrupole_coupling_size_MHz": 48.5, "highest_NQR_line_MHz": 25.5}, "Rb2": {"Vzz_1e21_V_per_m2": -9.57, "asymmetry": 0.42, "isotope": "87Rb", "quadrupole_coupling_size_MHz": 30.9, "highest_NQR_line_MHz": 15.9}, "Ir": {"Vzz_1e21_V_per_m2": -16.0, "asymmetry": 0.22, "Vzz_axis": "towards a neighbouring O", "isotope": "191Ir", "quadrupole_coupling_size_MHz": 317, "highest_NQR_line_MHz": 160}, "O1": {"Vzz_1e21_V_per_m2": 8.0, "asymmetry": 0.04, "isotope": "17O", "quadrupole_coupling_size_MHz": 4.95, "highest_NQR_line_MHz": 1.49}, "O2": {"Vzz_1e21_V_per_m2": 7.04, "asymmetry": 0.66, "isotope": "17O", "quadrupole_coupling_size_MHz": 4.36, "highest_NQR_line_MHz": 1.22}}}, "structure": {"cell": {"a": 6.937, "b": 11.86, "c": 6.475, "beta": 112.48}, "sites": [["Cs", "4g", 0, 0.169, 0], ["Rb", "2c", 0, 0, 0.5], ["Rb", "4h", 0, 0.3418, 0.5], ["Ir", "2b", 0, 0.5, 0], ["O", "4i", 0.3316, 0, 0.1799], ["O", "8j", 0.1763, 0.3859, 0.1899]], "relaxed_in": "r²SCAN", "starting_structure": "a calculated one from the Alexandria database"}, "ground_state": {"method": "r²SCAN", "program": "dft", "energy_above_hull_meV_per_atom": 23, "magnetic_order": "ferromagnetic", "kind_of_order_is_decided_in_this_method": false}, "notes_on_the_results": {"notes": ["By Löwdin's projections in the DFT code, Ir's d orbitals hold 6.47 electrons, and dxy + dx²−y² − (dxz + dyz)/2 − dz² is −0.17, with z along the axis of Vzz. These counts move charge from anions to cations, so they compare only between sites with like neighbours, and to about 0.03 electron. A positive imbalance makes Vzz more positive, but uneven p orbitals, which aren't counted, often outweigh it.", "The gradient at Ir is less sure than the known error says.", "At Cs, Rb1, Rb2, O1 and O2, a coarser mesh of k-points may change the gradient by up to a quarter, or by 0.04 × 10²¹ V/m² where it is small.", "The remaining notes are on the crystal's structure and ground state.", "The magnetic order is undecided, since the lowest states are too close to rank with confidence."]}, "run_times": {"this_property": ["r²SCAN single point with electric field gradients (12 atoms, 810 k-points, spin-polarised): 60 s on 16 vCPUs (Intel Xeon).", "r²SCAN single point with electric field gradients on a coarser k-mesh as a check (12 atoms, 392 k-points, spin-polarised): 2.2 min on 4 vCPUs (Intel Xeon).", "r²SCAN single point (12 atoms, 8×8×8 k-mesh, spin-polarised): 2.7 min on 16 vCPUs (Intel Xeon).", "Together these used 67 vCPU-minutes."]}}